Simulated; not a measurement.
{"formula": "LaNiIrSn2", "space_group": "P4/nmm", "property": "optical response and colour of a metal", "method": {"name": "r²SCAN", "program": "dft", "known_error": "In our tests on 21 metals, its reflectance near 633 nm missed the measured one by 4 percentage points in the median, but by 19 to 28 in copper, TiN and AuAl₂, and in an earlier test by 38 in VN."}, "notes": ["The spectrum is that of independent particles, without local fields or spin–orbit coupling. The free electrons' damping isn't calculated, but taken as 0.1 eV. The transitions between bands are smeared by 0.1 eV, and their lifetimes, which would smooth peaks and dips, are left out.", "A reflectance is a flat surface's at normal incidence, and the colour is that of its mirror reflection in daylight. They and ε are means over polarisations. The film is free-standing and has that mean ε, and the sunlight is AM1.5G. The sphere is far smaller than the wavelength, and a value for a range is a mean over photon energy. The dip is the lowest clear local minimum from 390 to 750 nm, and its place is only rough.", "r²SCAN misplaces the f levels of La, so the transitions from or to them are unreliable.", "The lowest plasmon is taken as the first energy at which ε₁ rises through zero with an ε₂ under 2, or under 5 if that zero is sharp. The strongest peak of energy loss can lie far higher. Over 8 eV ε₁ often grazes zero, so the plasmon can be many eV wide, and another zero could have counted. Its energy hasn't been tested against measurement."], "structure": {"origin_choice": 2, "cell": {"a": 4.45, "c": 10.521}, "sites": [["La", "2c", 0.25, 0.25, 0.247], ["Ni", "2c", 0.25, 0.25, 0.6234], ["Ir", "2a", 0.75, 0.25, 0], ["Sn", "2b", 0.75, 0.25, 0.5], ["Sn", "2c", 0.25, 0.25, 0.8619]], "relaxed_in": "r²SCAN", "starting_structure": "a calculated one from the Open Quantum Materials Database"}, "values": {"unscreened_plasma_energy_of_free_electrons_eV": 3.72, "least_unscreened_plasma_energy_over_polarisations_eV": 2.9, "polarisation_of_plasmon_and_onset": "across c", "lowest_plasmon_eV": 14.01, "interband_onset_eV": null, "reflectance_percent": {"450 nm": 42, "550 nm": 51, "633 nm": 52, "650 nm": 52}, "permittivity_at_633_nm": {"ε1": 1.2, "ε2": 19}, "dip_in_reflectance": {"wavelength_nm": 430, "reflectance_percent": 40}, "interband_ε2": {"0.5 eV": 59, "0.75 eV": 29, "1 eV": 22, "1.25 eV": 19, "1.5 eV": 20, "2 eV": 19, "3 eV": 11, "5 eV": 9.3}, "colour_CIELAB": {"L*": 77, "a*": -1, "b*": 9, "C*": 9}, "sunlight_absorbed_by_an_opaque_piece_percent": 47, "daylight_through_a_10_nm_film_percent": 27, "width_of_hyperbolic_range_eV": 0.0, "absorption_of_a_small_sphere_in_water_um2_per_um3": {"400 to 700 nm": 17, "700 to 1350 nm": 6.4}, "mean_interband_ε2_from_800_to_2500_nm": 26}, "ground_state": {"method": "r²SCAN", "program": "dft", "energy_above_hull_meV_per_atom": 0, "magnetic_order": "none"}, "notes_on_the_results": {"notes": ["The free electrons' plasma energy is 3.72 eV (4.1 across c and 2.9 along c). The plasmon is given for light polarised across c, where the crystal conducts best. That polarisation's ε₁ first rises through zero at 0.91 eV, but with an ε₂ of 23 that is too damped to count as a plasmon. The lowest zero that is sharp, or has little loss, is the plasmon at 14.01 eV.", "For light polarised across c, the ε₂ of the transitions between bands is already over 1 at 0.3 eV, the lowest energy that is looked at, so no onset is given. A clear window, in which it stays under 1 just above the plasmon, is looked for only where the plasmon lies under 5 eV.", "At 633 nm, by axis, ε is −0.73 + 21i across c and 5.1 + 16i along c. Depending on the polarisation, it reflects 55% across c and 45% along c, a contrast of 10 points.", "The absorption of a small sphere of it in water has no strong, clear peak between 0.5 and 5 eV, but rises to 52 μm² per μm³ by 5 eV. The sphere's plasmon needs ε₁ near −3.5 and a small ε₂.", "From 4.07 eV to 5.03 eV, ε₁ is negative for one polarisation and positive for another, and that is the widest of several such stretches. But to count as hyperbolic it has to be larger in size than ε₂ in both, and no such range is 0.05 eV wide. Within that stretch it comes nearest at 4.60 eV, where ε is −1.8 + 8.2i across c and 2.1 + 10i along c."]}, "run_times": {"this_property": ["r²SCAN single point with independent-particle optics (10 atoms, 294 k-points, 147-point k-mesh for the optics, 180 bands, k·p interpolation between the k-points): 1.8 min on 4 vCPUs (AMD EPYC)."]}}